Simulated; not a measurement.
{"title": "A matched pair for the selective deposition of Ru: Ru(EtCp)₂, with Hacac as the inhibitor, on Ru(0001) and on SiOCH", "precursor": "Ru(EtCp)₂ [bis(ethylcyclopentadienyl)ruthenium]", "inhibitor": "Hacac [acetylacetone (enol)]", "co-reactant": "H₂ [hydrogen]", "series": ["Selective deposition: Ru(EtCp)₂ [bis(ethylcyclopentadienyl)ruthenium], after Hacac [acetylacetone (enol)], on two surfaces. The first is each member in turn, and the second is methylated amorphous SiO₂ (a model of SiOCH), with 2.8 Si–CH₃ and 1.4 OH per nm²", "Selective deposition: each precursor, after Hacac [acetylacetone (enol)], on two surfaces. The first is bare Ru(0001), and the second is methylated amorphous SiO₂ (a model of SiOCH), with 2.8 Si–CH₃ and 1.4 OH per nm²", "Selective deposition: Ru(EtCp)₂ [bis(ethylcyclopentadienyl)ruthenium], after each inhibitor, on two surfaces. The first is bare Ru(0001), and the second is methylated amorphous SiO₂ (a model of SiOCH), with 2.8 Si–CH₃ and 1.4 OH per nm²", "Selective deposition: Ru(EtCp)₂ [bis(ethylcyclopentadienyl)ruthenium], after Hacac [acetylacetone (enol)], on two surfaces. The first is bare Ru(0001), and the second is each member in turn"], "method": "Plane-wave PAW DFT, on periodic slabs. Learned potentials quenched any glass and proposed the poses and paths, and r²SCAN+rVV10 refined the lowest, so it gives the structures, bond lengths and charges. The other functionals' energies are single points on those structures, with hybrids only where the slab has a gap. A lower pose or path may exist, and only a few sorts of first reaction were searched. On a layer those were up to three sorts at what is left of the surface, and one attack on the inhibitor.", "known_errors": "Such calculations failed our test of whether they predict a measured selectivity. A kinetic rule, which we fixed beforehand, turned their energies into a call of growth on one surface, on the other, or with no selectivity. It was right for 22 of 50 published cases (44%), where always saying “no selectivity” is right for 25. Of the 25 selective cases it got 6 and had 3 backwards, and it called 9 of the other 25 selective. Where all the functionals agreed it was right for 19 of 38. On 24 further cases it got 11, as does that same guess. This tests the slabs, the energies and that rule together, and says nothing of any one energy's accuracy. The simpler comparisons of rates that are given here weren't tested themselves, and neither they nor the methods' agreement should be read as a forecast of whether or where a film grows. Each surface is one small, ideal patch, which is taken to stay as it is. A rate is that of the most reactive site that was found, however scarce, so a face with few such sites can seem as reactive as one with many. Steps, grain boundaries, dirt, later reactions, the precursor's decomposition in the gas and the growth of nuclei are left out, so a ratio of first steps' rates isn't a film's selectivity. This method's transition states missed our check against measurements: r²SCAN+rVV10 put 18 of 19, mostly of small molecules on silicon and metals, lower against the gas than experiments do, and was off by 0.38 eV on average (76% of their mean size, or 3.7 decades in a rate at 250 °C), and rev-vdW-DF2 by 0.30 eV (59%). A second check judged r²SCAN+rVV10's mean errors by pass marks that we fixed beforehand. Its measurements are mostly of small molecules, and its desorptions mostly of weakly bound ones, near 200 K. The 55 free-energy barriers to desorption from metals were 22% off, mostly too high, which passes, but is no better than guessing one value for all (rev-vdW-DF2 was 30% off, mostly too low, and misses). Without Au and Ag r²SCAN+rVV10's error is 32%, which would miss. The 31 on bare oxides and graphite were 18% off, which passes (rev-vdW-DF2 was 29% off, and misses). The 20 prefactors of desorption were 1.5 decades off, mostly too high, which only just passes, but is no better than guessing one value for all. The 16 free-energy barriers to a first reaction on metals were 26% off, mostly too low, which misses (rev-vdW-DF2 was 26% off, mostly too low, and misses). The 14 free-energy barriers to a layer's decomposition on metals were 51% off, mostly too high, which misses, and is no better than guessing one value for all (rev-vdW-DF2 was 50% off, and misses). The worst was four times too high, in a perfect layer that left its fragments no free site, and 3 more layers gave no value. The 10 chances that a precursor reacts at a collision were 4.2 decades off, too high in 8, which misses, and is no better than guessing one value for all (rev-vdW-DF2 was 4.0 decades off, too high in 8, and misses). About half of those references are our estimates from the dose that saturates a face, whereas the calculation is for its best site. The 12 chances that H₂ or CH₄ reacts at a collision with a metal were 1.6 decades off, too high in 12, which passes (rev-vdW-DF2 was 1.0 decades off, too high in 10, and passes). The 43 full layers' densities were 27% off, which misses. On metals the outcome was right for 42 of 43 molecules that react on heating, and 18 of 27 that leave whole, which misses. Another 5 of its slowest cases hadn't ended. No rate was checked for a precursor of Mo, Ru or Hf, on a native oxide, or for any precursor on a layer. The SiOCH slab may not be in its lowest form. ", "definitions": "Energies are electronic ones, in eV, with no zero-point term. A binding energy, a top and a reaction energy count from the surface and the molecule apart, and are negative where they lie lower. A reaction's top is its highest saddle, or what stands in for one, and its products may lie higher still. Its barrier is that top above the whole molecule's bound state, as it's given. No barrier was searched between that state and the gas or a path's start, so the desorption barrier is taken as the binding's size. A reaction's values are those of the site where its path was followed, and its product may lie lower at another. A table of the fastest reaction's rates takes each method's own fastest at each temperature. But on a layer each reaction's way in from the gas was followed too, and gives the top where it's the harder step. A layer's loss counts from the intact layer, with any co-reactant apart. It's that of one of the better-held molecules, so a weaker one may go sooner, and the last ones later. A method that has no value for it is given r²SCAN+rVV10's in the fates. Those and the uptakes are a freshly dosed layer's, before any co-reactant. A star marks what is bound to the surface, and ·H a molecule or ligand that has taken up a hydrogen.", "rates": {"about": "Rates are by transition-state theory, from each named method's energies on r²SCAN+rVV10's structures, with a value for each temperature. The spread is the range of the methods' logarithms. rev-vdW-DF2 and optB88-vdW are close kin, so their agreement shows little. Gases are ideal, with their translation, rigid rotation, symmetry number and spin. Calculated vibrations are r²SCAN+rVV10's harmonic ones, of the whole molecule and of the surface's light atoms that it engages. A small imaginary one counts as real, and any under 50 cm⁻¹ is raised to that. Estimated vibrations come from a rule of ours, which turns a gas's rigid motions into soft vibrations and is fitted to calculated ones, so their prefactors are only typical ones. On 919 calculated states, most of them outside that fit, it misses the free energy's thermal part by 12% on average (about 13-fold in a rate at 280 °C), and by far more with bulky ligands, so it's shifted to match a like calculated state where there is one. For a bulky precursor that is bonded or reacting on an insulator's layer, that shift instead comes from fits of ours to how tightly its structure is held, made on about 4,000 calculated states. With each face left out in turn, they miss those states' thermal part by 5% on average (about threefold in a rate at 250 °C). They're less sure in the most crowded states, and at a top that is no saddle. On a conductor's layer the same fits are used, and are less sure, since they were made on insulators. They're corrected there by half of their mean miss on the clean face, for that precursor or else for others. Every site is taken to cover 0.2 nm², to match the calculated one, to ignore its neighbours and to trap each molecule that strikes it while it's empty. Desorption follows from that by detailed balance. “At once” marks a constant over kT/h, about 10¹³ s⁻¹, where this theory fails and no spread is given. A reaction's rate is how fast an unreacted site is converted for good, if that were its only reaction. A product can fall back until its by-product leaves, or until a further step uses it up, which is assumed to take a second. Only the time that a site spends unreacted is counted, so a rate can exceed that step's. A layer's group that leaves as a molecule counts as lost only once it's in the gas. An H atom that splits off an arriving molecule on a metal is assumed not to return. The rate includes the wait for a molecule, so it can't exceed the collisions, and methods that all reach that limit may still differ on the barrier. Tunnelling, other conformers and a weakly bound molecule's free gliding are left out, so the spread isn't the whole error. These are single steps on an ideal face, and not rates of growth.", "celsius": [150, 250, 350], "pressures_Pa": {"precursor": 10, "inhibitor": 100, "co-reactant": 100}}, "surfaces": {"Ru(0001)": {"is": "bare Ru(0001)", "work_function_eV": {"r²SCAN+rVV10": 5.15}}, "SiOCH": {"is": "methylated amorphous SiO₂ (a model of SiOCH), with 2.8 Si–CH₃ and 1.4 OH per nm²", "note": "This is one patch of 1.5 nm² of one glass, whose sites differ from each other and from other patches'. It has strained small rings, and hollows about 5 Å deep. Its methyls are all on top, where a real low-k film also has them inside, and often pores.", "slab's_band_edges_from_the_vacuum_eV": {"r²SCAN+rVV10": {"highest_filled": -7.73, "lowest_empty": -1.43}, "HSE06-D3(BJ)": {"highest_filled": -8.57, "lowest_empty": -1.24}}}}, "precursor_on_the_clean_surfaces": {"Ru(0001)": {"cell": "1.01 nm², 64 atoms before the gas, 3×3 k-points and 510 eV", "doubts": ["Some of these results are doubtful; see the notes after them."], "whole_molecule": {"held_by": "3 bonds between its Ru and the face's Ru and 5 bonds between its C and the face's Ru", "shortest_distances_Å": {"its Ru to the face's Ru": 2.56, "its C to the face's Ru": 2.14}, "its_most_stretched_bond": "Ru–C, by 114%", "bader_charge_of_the_bound_molecule_e": -0.38, "binding_energy_eV": {"r²SCAN+rVV10": -3.15, "rev-vdW-DF2": -2.7, "optB88-vdW": -2.62, "spread": "0.53 eV (17%)"}, "vibrations": "calculated", "desorption": {"log10_prefactor_per_second_at_250_C": 18.1, "log10_rate_constant_per_second": {"r²SCAN+rVV10": [-20.3, -13.0, -8.0], "rev-vdW-DF2": [-15.0, -8.6, -4.3], "optB88-vdW": [-14.0, -7.9, -3.7], "spread": [6.3, 5.1, 4.3]}}}, "fastest_reaction_by_r²SCAN+rVV10_at_250_C": {"equation": "Ru(EtCp)₂ → C₁₄H₁₇Ru* + H*, by C–H scission", "doubts": ["Its top is the highest structure on the lowest way through all that DFT's search calculated, and may be no true saddle.", "Some of these results are doubtful; see the notes after them."], "sort": "scission of one of its C–H bonds", "lengths_at_its_top_Å": {"C–H, parting": 1.44}, "bader_charge_of_the_gas's_atoms_at_its_end_e": -0.59, "reaction_energy_eV": {"r²SCAN+rVV10": -3.94, "rev-vdW-DF2": -3.44, "optB88-vdW": -3.31, "spread": "0.63 eV (16%)"}, "vibrations": "calculated", "log10_prefactor_per_second_at_250_C": 13.0, "notes_on_the_results": {"doubts": ["An approximate top stands in for its transition state, so its rate is rough.", "On its path the molecule comes near its periodic image, so the values include that contact."]}}, "other_reactions": [{"equation": "Ru(EtCp)₂ → Ru(EtCp)* + EtCp*", "no_result": "DFT followed it, but its top, its product or its rate was unsound, so its values are left out. As calculated it wasn't clearly faster than those that are given, though it might be."}], "notes_on_the_results": {"doubts": ["The bound molecule comes within 2.3 Å of its periodic image, so its energy includes that contact.", "The bound molecule has a bond far longer than in the gas (Ru–C, by 114%), so it's only loosely called whole. Its binding, and the barriers that count from it, are those of a molecule that has already opened or partly come apart."]}}, "SiOCH": {"cell": "1.45 nm², 109 atoms before the gas, 1×1 k-points and 540 eV", "whole_molecule": {"held_by": "no bond or hydrogen bond, going by distances", "shortest_distances_Å": {"its C to the face's H": 2.1}, "bader_charge_of_the_bound_molecule_e": 0.03, "binding_energy_eV": {"r²SCAN+rVV10": -0.84, "rev-vdW-DF2": -0.77, "optB88-vdW": -1.1, "HSE06-D3(BJ)": -0.97, "ωB97M-V": -0.9, "spread": "0.33 eV (39%)"}, "vibrations": "calculated", "desorption": {"log10_prefactor_per_second_at_250_C": 17.3, "log10_rate_constant_per_second": {"r²SCAN+rVV10": [8.6, 10.3, 11.4], "rev-vdW-DF2": [9.3, 10.9, 11.9], "optB88-vdW": [5.5, 7.8, 9.3], "HSE06-D3(BJ)": [7.0, 9.0, 10.3], "ωB97M-V": [7.8, 9.6, 10.8], "spread": [3.8, 3.1, 2.6]}}}, "fastest_reaction_by_r²SCAN+rVV10_at_250_C": {"equation": "O–H* + Ru(EtCp)₂ → O–Ru(EtCp)* + EtCpH", "doubts": ["Some of these results are doubtful; see the notes after them."], "sort": "exchange of its EtCp with the face's O–H", "lengths_at_its_top_Å": {"O–H, parting": 1.24, "H–C, forming": 1.35, "Ru–O, forming": 2.17}, "reaction_energy_with_the_by_product_in_the_gas_eV": {"r²SCAN+rVV10": 1.98, "rev-vdW-DF2": 1.89, "optB88-vdW": 1.57, "HSE06-D3(BJ)": 1.96, "ωB97M-V": 2.02, "spread": "0.45 eV (23%)"}, "desorption_barrier_of_the_by_product_eV": {"r²SCAN+rVV10": 1.73, "rev-vdW-DF2": 1.62, "optB88-vdW": 1.71, "HSE06-D3(BJ)": 1.57, "ωB97M-V": 1.57, "spread": "0.16 eV (9%)"}, "vibrations": "calculated", "log10_prefactor_per_second_at_250_C": 12.2, "notes_on_the_results": {"doubts": ["A stretch of its way has no located saddle, and a higher one may lie there."]}}}}, "inhibitor_on_the_clean_surfaces": {"Ru(0001)": {"cell": "1.01 nm², 64 atoms before the gas, 3×3 k-points and 540 eV", "whole_molecule": {"held_by": "4 bonds between its C and the face's Ru, 2 bonds between its O and the face's Ru and 1 bond between its H and the face's Ru", "shortest_distances_Å": {"its C to the face's Ru": 2.18, "its O to the face's Ru": 2.11, "its H to the face's Ru": 1.83}, "its_most_stretched_bond": "C–H, by 9%", "bader_charge_of_the_bound_molecule_e": -0.6, "binding_energy_eV": {"r²SCAN+rVV10": -2.17, "rev-vdW-DF2": -1.67, "optB88-vdW": -1.52, "spread": "0.65 eV (30%)"}, "vibrations": "calculated", "desorption": {"log10_prefactor_per_second_at_250_C": 20.0, "log10_rate_constant_per_second": {"r²SCAN+rVV10": [-6.1, -1.1, 2.3], "rev-vdW-DF2": [-0.2, 3.7, 6.3], "optB88-vdW": [1.5, 5.1, 7.5], "spread": [7.6, 6.2, 5.2]}}}, "fastest_reaction_by_r²SCAN+rVV10_at_250_C": {"equation": "Hacac → C₅H₇O₂* + H*, by C–H scission", "doubts": ["Some of these results are doubtful; see the notes after them."], "sort": "scission of one of its C–H bonds", "lengths_at_its_top_Å": {"C–H, parting": 1.39}, "bader_charge_of_the_gas's_atoms_at_its_end_e": -1.01, "reaction_energy_eV": {"r²SCAN+rVV10": -3.0, "rev-vdW-DF2": -2.44, "optB88-vdW": -2.28, "spread": "0.72 eV (24%)"}, "vibrations": "calculated", "notes_on_the_results": {"doubts": ["Its reaction energy is that of a lower form of the product, to which no way was calculated."]}}, "other_reactions": [{"equation": "Hacac → acac* + H*, by O–H scission", "doubts": ["Some of these results are doubtful; see the notes after them."], "r²SCAN+rVV10": {"reaction_energy_eV": -2.68}, "notes_on_the_results": {"doubts": ["Its reaction energy is that of a lower form of the product, to which no way was calculated."]}}]}, "SiOCH": {"cell": "1.45 nm², 109 atoms before the gas, 1×1 k-points and 540 eV", "whole_molecule": {"held_by": "1 hydrogen bond between its O and the face's H", "shortest_distances_Å": {"its O to the face's H": 1.67}, "bader_charge_of_the_bound_molecule_e": 0.04, "binding_energy_eV": {"r²SCAN+rVV10": -0.84, "rev-vdW-DF2": -0.79, "optB88-vdW": -1.01, "HSE06-D3(BJ)": -0.89, "ωB97M-V": -0.87, "spread": "0.22 eV (26%)"}, "vibrations": "calculated", "desorption": {"log10_prefactor_per_second_at_250_C": 17.5, "log10_rate_constant_per_second": {"r²SCAN+rVV10": [8.8, 10.5, 11.6], "rev-vdW-DF2": [9.4, 11.0, 12.0], "optB88-vdW": [6.8, 8.9, 10.3], "HSE06-D3(BJ)": [8.2, 10.0, 11.2], "ωB97M-V": [8.5, 10.2, 11.4], "spread": [2.6, 2.1, 1.7]}}}, "fastest_reaction_by_r²SCAN+rVV10_at_250_C": {"equation": "OH* + Hacac → acac* + H₂O", "doubts": ["Its top is the highest structure on the lowest way through all that DFT's search calculated, and may be no true saddle.", "Some of these results are doubtful; see the notes after them."], "sort": "condensation of its O–H with the face's O–H group", "lengths_at_its_top_Å": {"O–H, parting": 2.33, "Si–O, parting": 2.37, "H–O, forming": 0.98, "Si–O, forming": 1.65}, "reaction_energy_with_the_by_product_in_the_gas_eV": {"r²SCAN+rVV10": 0.31, "rev-vdW-DF2": 0.36, "optB88-vdW": 0.1, "HSE06-D3(BJ)": 0.22, "ωB97M-V": 0.09, "spread": "0.27 eV (87%)"}, "the_same_with_the_product_settled_to_a_lower_form_which_the_rates_do_not_use_eV": {"r²SCAN+rVV10": 0.0, "rev-vdW-DF2": 0.05, "optB88-vdW": -0.13, "HSE06-D3(BJ)": -0.03, "ωB97M-V": -0.12, "spread": "0.18 eV"}, "desorption_barrier_of_the_by_product_eV": {"r²SCAN+rVV10": 0.28, "rev-vdW-DF2": 0.21, "optB88-vdW": 0.26, "HSE06-D3(BJ)": 0.23, "ωB97M-V": 0.26, "spread": "0.07 eV (25%)"}, "vibrations": "calculated", "log10_prefactor_per_second_at_250_C": 11.7, "notes_on_the_results": {"doubts": ["An approximate top stands in for its transition state, so its rate is rough."]}}, "other_reactions": [{"equation": "Hacac → acac* + H*, by O–H scission, opening one of the face's Si–O bonds", "r²SCAN+rVV10": {"reaction_energy_eV": -1.02}, "notes_on_the_results": {"doubts": ["A path with a saddle 0.10 eV lower was passed over, for its poorer product or its other stages."]}}]}}, "inhibitor_layers": {"Ru(0001)": {"form": "a layer of C₅H₇O₂ from Hacac, held by C–Ru and O–Ru bonds (Hacac → C₅H₇O₂* + ½ H₂)", "molecules_in_the_cell": 4, "molecules_per_nm2": 2.5, "height_Å": 4.5, "bonds_to_the_face": {"C–Ru": {"for_each_molecule": 3.0, "mean_Å": 2.25}, "O–Ru": {"for_each_molecule": 1.8, "mean_Å": 2.17}}, "share_of_the_face_hidden_from_above": 0.89, "widest_opening_from_above_Å": 1.5, "widest_opening_with_one_missing_Å": 3.9, "energy_of_adding_the_first_eV": {"r²SCAN+rVV10": -2.35, "rev-vdW-DF2": -1.91, "optB88-vdW": -1.8, "spread": "0.55 eV (23%)"}}, "SiOCH": {"form": "a layer of C₅H₇O₂ from Hacac, held by O–Si bonds, in place of some of the face's OH (Hacac + OH* → C₅H₇O₂* + H₂O)", "doubts": ["Some of these results are doubtful; see the notes after them."], "molecules_in_the_cell": 1, "molecules_per_nm2": 0.7, "height_Å": 2.1, "bonds_to_the_face": {"O–Si": {"for_each_molecule": 2.0, "mean_Å": 1.8}}, "share_of_the_face_hidden_from_above": 0.25, "widest_opening_from_above_Å": 8.6, "face's_protons_left_in_the_cell": {"O–H": 1}, "energy_of_adding_the_first_eV": {"r²SCAN+rVV10": 0.0, "rev-vdW-DF2": 0.04, "optB88-vdW": -0.14, "HSE06-D3(BJ)": -0.03, "ωB97M-V": -0.12, "spread": "0.18 eV"}, "notes_on_the_results": {"doubts": ["By r²SCAN+rVV10 this form wouldn't be taken up in 100 s at 100 Pa and then stay for a second, between 100 and 300 °C, so the layer may not form.", "The layer that we call full hides 25% of the face, not counting the face's own groups, and has an opening 8.6 Å wide. Molecules in another form might fill that."]}}}, "precursor_on_a_full_layer": {"Ru(0001)": {"cell": "1.57 nm², with 156 atoms in the slab and its layer, 2×2 k-points and a cutoff of 540 eV", "not_searched": ["The clean face's reaction Ru(EtCp)₂ → Ru(EtCp)* + EtCp* wasn't searched here."], "whole_molecule": {"held_by": "no bond or hydrogen bond, going by distances", "shortest_distances_Å": {"its H to an inhibitor's O": 2.42}, "height_of_its_Ru_above_the_undisturbed_layer's_highest_heavy_atom_Å": 0.5, "bader_charge_of_the_bound_molecule_e": -0.01, "binding_energy_eV": {"r²SCAN+rVV10": -0.95, "rev-vdW-DF2": -0.85, "optB88-vdW": -1.17, "spread": "0.32 eV (34%)"}, "vibrations": "estimated", "desorption": {"log10_prefactor_per_second_at_250_C": 18.2, "log10_rate_constant_per_second": {"r²SCAN+rVV10": [8.3, 10.2, 11.5], "rev-vdW-DF2": [9.5, 11.2, 12.3], "optB88-vdW": [5.7, 8.1, 9.7], "spread": [3.8, 3.1, 2.6]}}}, "other_reactions": [{"equation": "[C₅H₆O₂]H* + Ru(EtCp)₂ → [C₅H₆O₂]Ru(EtCp)* + EtCpH, where the inhibitor's group is in square brackets", "r²SCAN+rVV10": {"reaction_energy_with_the_by_product_in_the_gas_eV": 2.41}}]}, "SiOCH": "It wasn't calculated, since this layer isn't shown to stay at any of these temperatures, by any of the methods."}, "precursor_on_a_layer_with_one_molecule_missing": {"SiOCH": "It wasn't calculated, since this layer isn't shown to stay at any of these temperatures, by any of the methods."}, "comparison": {"about": "These are calculated steps on ideal slabs, and no forecast of whether or where a film grows, even where the methods agree. A rule that we built on such steps called 22 of 50 published cases of selective deposition rightly (44%), where always saying “no selectivity” gets 25. What follows comes from the same states as the rates above. The precursor's uptake is how often an empty site gains it for at least a second. Where the bound molecule stays that long, every collision is assumed to count, less any that a calculated saddle before that state turns back. Otherwise it's the collisions times the chance of its likeliest reaction that leaves its central atom there. It has a range where a product can fall back or carry that atom off, or where the whole molecule, if it ignored its neighbours, would fill most sites but leaves within a second, as the further step that uses that state up takes a second or no time. Where r²SCAN+rVV10 has a by-product leave within that second, its calculated exit is the further step, and gives no range. By our own criterion the inhibitor stays where a lone molecule takes the layer's form within 100 s at 100 Pa, and then can't return to the gas within a second. A form that loses an H to a metal, or an acidic one to a bare metallic nitride's N or a metal's adsorbed O (whose hop to the metal is assumed), stays instead unless it's over 0.2 eV uphill in free energy, with that H adsorbed or gone as H₂ at 0.1 Pa, and always where we lack the H's energy. The layer is then taken to be complete, unless heat removes one of its molecules, or takes one over the top of a scission on a metal (other than a β hydrogen's), within a second, which may only thin it, and the precursor then has no rate. Nor has it where a form that wouldn't last crosses such a top, or loses one of two fragments other than H, sooner than it returns to the gas. Otherwise, where no form stays the surface is taken to be clean, though a few molecules may still break there, and where only another form does, whose layer wasn't calculated, the precursor has no rate. A layer is full by our own cut-off on what a further molecule gains, and a missing molecule's site is as it was before the inhibitor came. Further bonds, cross-links and reactions of a molecule's leftover ligands are left out, and only a few sorts of loss were searched. A form that has given off a by-product is assumed not to return, though on a hydroxylated oxide it might, by taking a neighbouring OH's proton.", "the_inhibitor's_fate": {"Ru(0001)": {"note": "These leave out its decomposition, which has no calculated rate.", "r²SCAN+rVV10": ["stays unless it decomposes", "stays unless it decomposes", "stays unless it decomposes"], "rev-vdW-DF2": ["stays unless it decomposes", "stays unless it decomposes", "stays but may not fill its layer"], "optB88-vdW": ["stays unless it decomposes", "stays unless it decomposes", "stays but may not fill its layer"]}, "SiOCH": {"r²SCAN+rVV10": ["reacts too slowly to stay", "reacts too slowly to stay", "reacts too slowly to stay"], "rev-vdW-DF2": ["reacts too slowly to stay", "reacts too slowly to stay", "reacts too slowly to stay"], "optB88-vdW": ["reacts too slowly to stay", "reacts too slowly to stay", "reacts too slowly to stay"], "HSE06-D3(BJ)": ["reacts too slowly to stay", "reacts too slowly to stay", "reacts too slowly to stay"], "ωB97M-V": ["reacts too slowly to stay", "reacts too slowly to stay", "reacts too slowly to stay"]}}, "log10_of_the_precursor's_uptake_on_Ru(0001)_over_that_on_SiOCH": {"without the inhibitor": {"r²SCAN+rVV10": ["18.8 to 22.8", 18.6, 15.6], "rev-vdW-DF2": ["19.1 to 22.0", 17.8, 15.0], "optB88-vdW": ["14.4 to 18.1", 14.7, 12.4], "spread": [4.7, 3.9, 3.2]}}, "at_250_C": {"the inhibitor": "By r²SCAN+rVV10, on Ru(0001) the inhibitor stays unless it decomposes, and on SiOCH it reacts too slowly to stay. On Ru(0001) no rate is given for the layer's loss by heat or H₂. On SiOCH the inhibitor would react in about 10^4.7 s, so a longer dose or a slightly lower barrier would leave some of it. On SiOCH the inhibitor's own barrier is rough, as its top is no saddle. The film's own surface is like Ru(0001), so in this model further doses of the inhibitor would fare on the film as they do there.", "without the inhibitor": "By r²SCAN+rVV10, on Ru(0001) the precursor binds by 3.2 eV and stays, and is assumed to be taken up at every collision, which is an upper limit, as any barrier on its way in is left out. On Ru(0001) its bound state already has a bond far longer than in the gas, and so is partly reacted. On SiOCH the precursor is taken up by reacting (O–H* + Ru(EtCp)₂ → O–Ru(EtCp)* + EtCpH), at under 10^-10 s⁻¹. On SiOCH part of that reaction's way has no calculated top, so the rate may be too high. Its calculated uptake is at least tenfold faster on Ru(0001) by all 3 methods."}}, "run_times": {"about": "Measured hours of all the calculations that this pair draws on, most of which other records share. A card is a GPU.", "programs": ["dft", "dft", "PET-MAD-S 1.6.0", "simple-dftd3 1.7"], "r²SCAN+rVV10": {"core_hours": 2008.84, "card_hours": 0.3}, "rev-vdW-DF2": {"core_hours": 215.11}, "optB88-vdW": {"core_hours": 222.67}, "HSE06-D3(BJ)": {"core_hours": 3.81, "card_hours": 0.08}, "ωB97M-V": {"core_hours": 13.32, "card_hours": 0.19}, "searches, and other runs": {"core_hours": 577.53, "card_hours": 0.26}}}